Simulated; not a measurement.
{"formula": "BaGa2Se4", "space_group": "Cccm", "property": "point defect", "of": {"defect": "interstitial Ga"}, "method": {"name": "r²SCAN+rVV10 supercell at one k-point, searched from several starting structures in PBEsol, corrected for its size, and set against HSE06's band edges", "program": "VASP 6.6.1, with our DFT code for the band edges and the permittivity, and pydefect 0.10.1 for the correction"}, "notes": ["Charges from +3 to +1 were calculated, in a supercell of 56 atoms whose images lie 12.5 Å apart. There, at one mean-value k-point, away from Γ, VASP relaxed six defect structures with PBEsol, and then, with r²SCAN+rVV10, the best at each charge that the defect held. A relaxation stops, often at its first step in the second functional, once it is predicted to gain under 4 meV more in the first or 8 meV in the second, and that gain is counted. One that runs out of steps may have up to 50 meV left. The size correction (after Kumagai and Oba) uses a static permittivity of 8.0 to 10.9 by axis.", "The remaining notes are on the crystal's structure and ground state.", "The gap in r²SCAN+rVV10 is typically 20 to 30% too narrow, by our tests."], "caution": "Some of these results are doubtful; see the notes after them.", "values": {"host_band_gap_eV": 2.81, "stable_charges": [1, 0], "further_charges_may_be_stable": true, "transition_levels": [{"charges": "+1/0", "above_valence_band_eV": 2.75, "below_conduction_band_eV": 0.06, "kind": "shallow donor"}], "formation_energy_with_fermi_level_at_valence_band_top_eV": {"+3": -0.7, "+2": -0.84, "+1": -0.87, "0": 1.88}, "formation_energy_with_fermi_level_in_mid_gap_eV": 0.54, "growth_for_these_energies": {"favours_the_defect": "most", "chemical_potentials_from_elements_at_0_K_eV": {"Ga": -0.01}, "in_equilibrium_with": ["solid Ba₂Ga₂Se₅ (structure by analogy)", "solid GaSe from the Materials Project"]}, "opposite_growth": {"chemical_potentials_from_elements_at_0_K_eV": {"Ga": -1.93}, "in_equilibrium_with": ["elemental Se", "solid BaSe₃ from the Materials Project"], "adds_to_formation_energy_eV": 1.92}}, "structure": {"cell": {"a": 6.269, "b": 11.285, "c": 11.334}, "sites": [["Ba", "4a", 0, 0, 0.25], ["Ga", "8l", 0.0007, 0.2573, 0], ["Se", "8k", 0.25, 0.25, 0.163], ["Se", "8l", 0.2405, 0.9131, 0]], "relaxed_in": "r²SCAN+rVV10", "starting_structure": "a calculated one from the Materials Project"}, "ground_state": {"method": "r²SCAN+rVV10", "program": "our DFT code", "energy_above_hull_meV_per_atom": 0, "magnetic_order": "none"}, "notes_on_the_results": {"notes": ["Aligned by the mean electrostatic potential, HSE06's valence-band top lies 0.29 eV below r²SCAN+rVV10's, and its conduction-band bottom 0.33 eV above r²SCAN+rVV10's, whose gap is 2.19 eV with the supercell's settings. Unless it is said below, a deep level stays put while those edges move, so its depth changes by that edge's shift.", "The level (+1/0) is shallow: no supercell had that charge, and a hydrogen-like model with a calculated band mass of 0.37 free-electron masses binds it by roughly 0.062 eV.", "At a charge of +1, it has 6 Se at 2.93 to 3.53 Å and 2 Ba at 3.49 Å.", "At a charge of +3 it or the atoms near it can rearrange, but the best such structure that was found misses being stable by 0.17 eV where it comes nearest: it has 4 Se at 2.41 to 2.59 Å, and 2 Se atoms have moved 0.7 Å towards it.", "From its element at 0 K, whatever else that would form, it costs 0.01 eV less.", "No run was made at a charge of 0, so a deeper state there isn't ruled out. No run was made at a negative charge, since the search stops where PBEsol shows no level of the defect's own for more electrons, so such a state isn't ruled out. No search was made for a distortion that traps its electron on the host's atoms, and one so light is taken to stay free.", "With the Fermi level less than 0.87 eV above the valence-band top its energy is below zero, so it would form until it had pushed the Fermi level back.", "The size correction reaches 2.0 eV, so the energy at a charge of +3 is less sure. Only its likeliest places were calculated, so a lower one may have been missed. Only the nearest neighbours are listed, so longer bonds may be left out. HSE06 often makes so wide a gap too narrow, by a few tenths of an eV or, in the widest, by over 2 eV, so levels may lie further from one edge or both than is given, and one just inside the true gap may be missed. The edges' error also passes into the formation energies of charged states, and of those with a shallow or localised carrier."], "on_the_method": {"known_error": "This sort of defect wasn't checked systematically, but donors' levels deeper than 0.1 eV were 0.4 eV from measured ones on average, and anion vacancies' 0.6 eV; formation energies were 0.5 eV off for Schottky and Frenkel pairs, nearly all in halides, and a like calculation of neutral oxygen vacancies was 0.8 eV off."}}, "run_times": {"this_property": ["Our DFT code, r²SCAN single point, 2 runs (14 atoms): 8 s (24 k-points) and 24 s (108 k-points) on 4 vCPUs.", "Our DFT code, r²SCAN single point with band energies, 3 runs (14 atoms, 24 k-points): from 9 s (bands at 6 k-points) to 20 s (bands at 50 k-points) on 4 vCPUs, summing to 45 s.", "Our DFT code, HSE06 single point with band energies (14 atoms, 24 k-points, bands at 2 k-points): 2.6 min on 16 vCPUs (Intel Xeon).", "Our DFT code, r²SCAN single point with band energies (14 atoms, 75 k-points, bands at 4 k-points): 24 s on 4 vCPUs (Intel Xeon).", "Our DFT code, r²SCAN DFPT Γ-point phonons, permittivity and Born charges with their ground state (14 atoms, 48 k-points, further k-points of its own for the field's response): 2.1 min on 16 vCPUs (Intel Xeon).", "pydefect, finite-size charge corrections, 9 runs: 2 to 3 s each on 4 vCPUs, summing to 19 s.", "Its runs, timed or not, include those on the perfect crystal, and any on an element, but not those behind its hull of competing phases."]}}